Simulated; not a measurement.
{"material": "amorphous B₆₇H₂₄N₉ at 1.426 g/cm³", "family": "covalent amorphous films", "design": {"base": "B", "second": "N", "second_percent": 9, "third": "H", "third_percent": 24, "fourth": null, "fourth_percent": 0, "packing": 61}, "nominal_atomic_percent": {"B": 67.0, "H": 24.0, "N": 9.0}, "method": "One cell of this glass, which learned potentials quenched from the melt and DFT then relaxed. One cell's values scatter about the glass's. Springs hindered gas molecules from forming while it was hot, and where there is Si they also hinder any O from bonding to C or H. The density is an input. So fast a quench leaves far more dangling bonds than a real film has, and the composition may really crystallise or unmix. VASP then calculated the cells in r²SCAN+rVV10 at one k-point, without spin. A cell counts as relaxed if no force is over 0.15 eV/Å. A learned potential proposes how the ions follow a strain or a field, and directions in which it slides are pinned. That can leave one cell's modulus a fifth too high. The moduli are Voigt's averages, an upper bound. Neighbours are counted within 0.4 Å of the sum of their covalent radii but not across four-membered rings, and their means are over the atoms other than hydrogen. The mean bond length averages each kind of bond's median, and leaves out bonds to hydrogen. The formation energy is from the elements' crystals and molecules, whose runs had their own cutoff and k-meshes, with no correction. The electrons' responses are plain r²SCAN's. The spectrum is of independent electrons on a finer mesh, with the empty bands raised by HSE06's shift. The index is at 633 nm, from ε∞ in a finite field, with that spectrum's dispersion. A defect's absorption can pull a cell's index below √ε∞.", "check_against_measurements": {"summary": "Against measurements on deposited films, at their measured densities, this method's mean error, and its root-mean-square error in a change, were: Young's modulus 15% high and 31% (9 cases, and 4 with no value); index 31% high and 76% (10 cases, and 7 with no value); dielectric constant κ 4% low and 23% (13 cases, and 1 with no value). Over amorphous materials of all sorts, they were 1% high and 2% for 50 bond lengths, and 1% high and 13% for 53 coordination numbers. The index did no better than predicting no change. No formation energy or thermal conductivity was compared.", "properties": {"Young's modulus": {"bar": "missed, with an error in a change of 31%, against a bar of 22% and 143% for predicting no change", "least_change_taken_as_resolved": "37%"}, "dielectric constant κ": {"bar": "missed, with an error in a change of 23%, against a bar of 15% and 40% for predicting no change", "least_change_taken_as_resolved": "27%"}, "mean bond length": {"bar": "missed, with an error in a change of 2.7% among films, against a bar of 2% and 22% for predicting no change", "least_change_taken_as_resolved": "4%"}, "mean coordination number": {"bar": "missed, with an error in a change of 13% (15% among films), against a bar of 10% and 69% for predicting no change", "least_change_taken_as_resolved": "17%"}}, "failed": {"refractive index": "an error in a change of 76%, against a bar of 3.5% and 18% for predicting no change"}}, "atoms_in_the_cell": {"B": 80, "H": 29, "N": 11}, "density_g_per_cm3": 1.426, "youngs_modulus_gpa": 78.318, "mean_coordination": 5.231, "mean_bond_length_angstrom": 1.745, "formation_energy_ev_per_atom": -0.084, "pressure_gpa": -1.022, "static_dielectric_constant": 4.838, "refractive_index": 2.305, "bulk_modulus_gpa": 44.181, "shear_modulus_gpa": 32.509, "electronic_dielectric_constant": 4.357, "hse06_gap_between_levels_at_gamma_ev": 1.505, "failures": [], "structure_from_the_learned_potential": {"cubic_cell_side_angstrom": 10.687, "positions_angstrom": {"B": [[10.378, 10.039, 4.578], [6.953, 4.581, 6.114], [3.671, 8.01, 0.212], [9.801, 9.266, 10.279], [8.721, 10.378, 9.192], [0.337, 4.992, 9.843], [7.721, 3.272, 7.031], [4.591, 9.275, 5.774], [0.045, 10.669, 0.802], [6.524, 10.532, 0.503], [6.658, 8.003, 9.32], [7.663, 5.582, 0.367], [10.582, 8.094, 9.238], [6.063, 5.117, 8.803], [10.677, 2.572, 5.687], [9.228, 7.913, 5.67], [2.203, 4.422, 5.473], [10.63, 4.796, 8.027], [1.801, 2.852, 6.169], [9.988, 4.282, 5.349], [2.635, 3.029, 4.545], [6.078, 5.687, 7.132], [1.607, 2.405, 3.184], [9.404, 5.557, 10.539], [8.581, 6.842, 0.637], [7.482, 0.092, 1.974], [0.221, 7.34, 7.727], [7.764, 6.103, 6.689], [8.205, 4.228, 10.478], [7.195, 6.298, 8.362], [9.49, 1.348, 0.896], [9.552, 3.126, 4.093], [2.618, 6.641, 0.786], [8.813, 2.992, 9.527], [7.534, 1.268, 0.606], [3.553, 6.968, 7.409], [2.238, 7.366, 9.905], [10.494, 3.399, 9.089], [8.615, 1.371, 9.929], [3.817, 7.695, 9.035], [2.865, 6.2, 8.729], [10.081, 9.158, 1.42], [8.64, 8.45, 0.766], [8.697, 4.586, 6.382], [7.6, 4.16, 8.76], [7.145, 9.147, 1.282], [8.342, 9.032, 3.784], [5.113, 7.363, 10.098], [7.194, 0.378, 9.716], [2.678, 9.053, 9.255], [10.415, 4.644, 3.671], [0.085, 1.705, 3.805], [7.447, 1.705, 3.647], [10.086, 6.259, 8.973], [1.37, 1.975, 4.814], [9.922, 0.373, 10.142], [4.753, 5.592, 9.891], [6.774, 8.093, 5.383], [8.803, 5.526, 8.031], [0.038, 3.098, 2.743], [3.431, 5.07, 0.384], [9.906, 3.813, 0.009], [9.077, 3.822, 7.975], [3.286, 4.701, 9.393], [4.413, 6.509, 0.791], [0.739, 5.249, 5.003], [1.962, 5.566, 10.157], [1.572, 4.319, 3.617], [8.558, 9.394, 2.216], [1.403, 8.273, 8.519], [6.551, 6.398, 9.959], [4.994, 6.889, 6.65], [7.48, 9.252, 10.18], [0.83, 6.719, 5.952], [1.945, 7.057, 7.273], [6.231, 10.219, 4.126], [2.969, 8.587, 7.618], [9.641, 0.054, 2.23], [0.677, 4.244, 6.448], [6.161, 3.928, 7.584]], "H": [[8.885, 10.176, 8.03], [2.265, 1.913, 2.334], [6.363, 8.284, 8.197], [9.883, 5.467, 2.988], [0.552, 10.173, 5.412], [10.088, 1.824, 6.4], [5.059, 6.424, 1.79], [3.083, 10.446, 6.597], [0.529, 2.474, 8.87], [3.786, 2.826, 4.335], [9.025, 3.15, 1.707], [7.032, 2.314, 0.894], [6.32, 8.403, 1.701], [2.292, 2.293, 7.096], [6.404, 0.68, 8.878], [5.306, 3.102, 7.604], [2.009, 6.823, 1.786], [2.721, 10.118, 9.762], [7.693, 2.117, 6.76], [0.216, 8.415, 1.857], [1.19, 0.234, 0.965], [4.464, 0.458, 4.767], [6.563, 4.429, 5.003], [2.209, 4.902, 2.807], [3.538, 4.204, 1.192], [3.285, 3.654, 8.849], [3.137, 5.085, 5.776], [5.345, 10.668, 0.605], [3.696, 9.014, 0.84]], "N": [[9.943, 2.872, 1.327], [10.222, 0.366, 3.553], [5.404, 8.021, 5.888], [6.79, 0.574, 3.234], [7.034, 9.048, 4.357], [3.469, 9.513, 6.613], [7.918, 7.34, 5.875], [8.232, 2.687, 3.841], [10.4, 7.467, 6.37], [5.023, 10.309, 4.854], [9.448, 8.938, 4.68]]}}, "structure_relaxed_by_dft": {"cubic_cell_side_angstrom": 10.687, "positions_angstrom": {"B": [[10.381, 10.03, 4.509], [6.92, 4.654, 6.143], [3.629, 7.911, 0.277], [9.873, 9.31, 10.241], [8.632, 10.36, 9.195], [0.296, 4.989, 9.855], [7.683, 3.326, 7.066], [4.635, 9.341, 5.845], [0.024, 10.658, 0.761], [6.445, 10.652, 0.524], [6.703, 8.001, 9.38], [7.768, 5.468, 0.48], [10.628, 8.147, 9.229], [6.123, 5.296, 8.9], [10.648, 2.573, 5.685], [9.243, 7.961, 5.642], [2.217, 4.381, 5.534], [10.658, 4.822, 8.035], [1.784, 2.801, 6.166], [9.99, 4.276, 5.363], [2.637, 3.023, 4.57], [6.107, 5.781, 7.159], [1.631, 2.423, 3.177], [9.369, 5.552, 10.509], [8.355, 6.915, 0.351], [7.483, 0.104, 1.969], [0.256, 7.344, 7.697], [7.785, 6.162, 6.679], [8.127, 4.132, 10.462], [7.145, 6.576, 8.324], [9.476, 1.359, 0.866], [9.596, 3.114, 4.108], [2.62, 6.529, 0.781], [8.824, 2.96, 9.495], [7.53, 1.317, 0.594], [3.517, 6.897, 7.302], [2.313, 7.259, 9.911], [10.473, 3.418, 9.068], [8.597, 1.365, 9.899], [3.944, 7.529, 9.014], [2.908, 6.097, 8.718], [10.035, 9.137, 1.334], [8.567, 8.526, 0.629], [8.683, 4.639, 6.377], [7.549, 4.093, 8.795], [7.081, 9.207, 1.211], [8.326, 9.027, 3.728], [5.183, 7.203, 10.086], [7.131, 0.45, 9.705], [2.814, 8.882, 9.373], [10.46, 4.636, 3.669], [0.092, 1.696, 3.772], [7.467, 1.748, 3.626], [10.041, 6.297, 8.985], [1.354, 1.957, 4.796], [9.881, 0.366, 10.1], [4.592, 5.533, 9.736], [6.786, 8.142, 5.387], [8.81, 5.613, 8.015], [0.065, 3.102, 2.735], [3.391, 4.955, 0.352], [9.864, 3.788, 10.684], [9.034, 3.92, 8.0], [3.218, 4.583, 9.359], [4.431, 6.393, 0.724], [0.774, 5.249, 5.029], [1.922, 5.492, 10.174], [1.637, 4.335, 3.698], [8.524, 9.373, 2.155], [1.47, 8.183, 8.551], [6.858, 6.499, 10.038], [5.0, 6.902, 6.62], [7.293, 9.407, 10.137], [0.814, 6.709, 5.938], [1.936, 7.021, 7.316], [6.251, 10.256, 4.151], [3.012, 8.555, 7.643], [9.617, 0.036, 2.185], [0.69, 4.206, 6.459], [6.165, 4.044, 7.649]], "H": [[8.791, 10.17, 8.025], [2.359, 1.934, 2.375], [6.663, 7.932, 8.108], [9.928, 5.479, 3.004], [0.552, 10.174, 5.344], [10.04, 1.832, 6.393], [5.07, 6.222, 1.714], [3.132, 10.487, 6.768], [0.507, 2.5, 8.826], [3.783, 2.777, 4.364], [8.999, 3.13, 1.752], [7.082, 2.389, 0.892], [6.273, 8.443, 1.635], [2.28, 2.218, 7.084], [6.379, 0.81, 8.853], [5.231, 3.316, 7.712], [2.047, 6.752, 1.795], [2.804, 9.968, 9.836], [7.643, 2.171, 6.8], [0.124, 8.344, 1.774], [1.173, 0.223, 0.94], [4.549, 0.562, 4.9], [6.488, 4.474, 5.052], [2.294, 4.916, 2.906], [3.528, 4.1, 1.164], [3.152, 3.523, 8.842], [3.139, 5.03, 5.916], [5.284, 0.173, 0.694], [3.727, 8.894, 0.926]], "N": [[9.91, 2.871, 1.321], [10.222, 0.361, 3.491], [5.435, 8.098, 5.948], [6.807, 0.599, 3.243], [7.02, 9.055, 4.323], [3.492, 9.542, 6.705], [7.943, 7.392, 5.866], [8.244, 2.748, 3.807], [10.428, 7.534, 6.364], [5.084, 10.391, 4.96], [9.455, 8.934, 4.614]]}}, "run_times": ["melt and quenches on learned NEPs in LAMMPS, and an anneal on PET-MAD-S 1.6, 6 runs (118 to 122 atoms): 3,888 to 6,669 s each on 4 vCPUs (AMD EPYC, Intel Xeon).", "r²SCAN+rVV10 relaxation in VASP, 6 runs (118 to 122 atoms): 684 to 2,863 s each on 16 vCPUs (AMD EPYC).", "r²SCAN response to a field in VASP, 4 runs (120 to 122 atoms): 711 to 1,142 s each on 16 vCPUs (AMD EPYC, Intel Xeon).", "r²SCAN+rVV10 force constants in VASP, 3 runs (120 to 122 atoms): 624 to 911 s each on 16 vCPUs (AMD EPYC, Intel Xeon).", "r²SCAN+rVV10 elastic constants in VASP, 5 runs (120 to 122 atoms): 975 to 2,120 s each on 16 vCPUs (AMD EPYC).", "HSE06 levels in VASP, 4 runs (120 to 122 atoms): 76 to 122 s each on 16 vCPUs (AMD EPYC, Intel Xeon).", "r²SCAN optical spectrum in VASP, 4 runs (120 to 122 atoms): 323 to 928 s each on 16 vCPUs (AMD EPYC, Intel Xeon).", "r²SCAN response to a field in VASP (again, by damped steps, as the Born charges had missed their sum rule), 3 runs (120 to 122 atoms): 1,479 to 9,921 s each on 16 vCPUs (AMD EPYC, Intel Xeon).", "r²SCAN+rVV10 force constants in VASP, with no result: 351 s on 16 vCPUs (AMD EPYC)."]}